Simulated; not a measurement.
{"formula": "Sr2Ag(AsO4)2", "space_group": "C2/m", "property": "magnetic ordering temperature, exchange couplings and magnons", "method": {"name": "r²SCAN fit to collinear orders' energies, with a classical Monte Carlo", "program": "The DFT code and UppASD 6.0.2", "known_error": "Our tests had too few crystals with such spins to give its error."}, "notes": ["The couplings are from the energies of collinear orders, with the relaxed crystal held. 10 runs were made, in cells of up to 26 atoms. The k-meshes have 48 to 60 points.", "The Curie–Weiss temperature is much rougher than an ordering temperature, and can have the wrong sign where couplings compete.", "A coupling's neighbours are the number of such pairs that an atom of its first site has, on average.", "With the same couplings, quantum spins S would have mean-field and Curie–Weiss temperatures (S + 1)/S times as large as these classical ones.", "The remaining notes are on the crystal's structure and ground state.", "r²SCAN can choose the wrong magnetic order, or give one to a crystal that really has none."], "caution": "Some of these results are doubtful; see the notes after them.", "structure": {"cell": {"a": 12.043, "b": 5.409, "c": 6.699, "beta": 108.06}, "sites": [["Ag", "2a", 0, 0, 0], ["Sr", "4i", 0.3319, 0, 0.2792], ["As", "4i", 0.3494, 0, 0.7798], ["O", "4i", 0.216, 0, 0.6024], ["O", "4i", 0.4536, 0, 0.6644], ["O", "8j", 0.142, 0.2522, 0.0565]], "relaxed_in": "r²SCAN", "starting_structure": "a calculated one, made by putting other elements into a structure from the Materials Project or the Crystallography Open Database and relaxing it with the learned potential PET-OMat"}, "values": {"neel_temperature_K": null, "mean_field_temperature_K": 142, "curie_weiss_temperature_K": -150, "model_keeps_the_order": true, "magnon_bandwidth_meV": 76, "fastest_magnon_speed_km_per_s": 61, "mean_spins_with_what_they_induce_μB": {"Ag": 1.0}, "chief_couplings": [{"pair": "Ag–Ag", "distance_Å": 5.41, "neighbours": 2, "spins": "opposed", "J_meV": -18.3}, {"pair": "Ag–Ag", "distance_Å": 6.6, "neighbours": 4, "spins": "half opposed", "J_meV": -0.5}, {"pair": "Ag–Ag", "distance_Å": 6.7, "neighbours": 2, "spins": "opposed", "J_meV": -0.01}, {"pair": "Ag–Ag", "distance_Å": 7.96, "neighbours": 4, "spins": "half opposed", "J_meV": 0.01}, {"pair": "Ag–Ag", "distance_Å": 8.61, "neighbours": 4, "spins": "parallel", "J_meV": 0.0}]}, "ground_state": {"method": "r²SCAN", "program": "dft", "energy_above_hull_meV_per_atom": 21, "magnetic_order": "antiferromagnetic"}, "notes_on_the_results": {"notes": ["They are fitted to E = −Σ J e·e over pairs of unit vectors, so a positive J favours parallel spins. There are 5 couplings, out to 8.6 Å, which take in those of longer bonds. They have as many terms as there are energies, so nothing tests the fit. Divalent silver is like divalent copper, for which KCuF₃ came out over four times too warm, and it has hardly been tested here.", "All of one atom's couplings add up to: Ag +36.7 meV. In such a sum each counts as positive where it favours this order. In the model, parallel spins lie 38 meV per spin above this order, with the structure held.", "In the model this order is stable against every small turn, so no spiral, canting or other order lies lower.", "In a classical Monte Carlo (UppASD) it orders at 4.8 K, against 142 K in mean field. Its couplings of over a twentieth of the strongest join the spins only into chains. The Monte Carlo's figure then rests on what little holds the order together, and on the shape of the sample that was simulated, so it isn't given as a value. Whether and where the real crystal orders would also depend on quantum fluctuations and on the anisotropy, which is left out.", "The magnons are from linear spin-wave theory without anisotropy. The long waves' speed in the slowest direction couldn't be settled.", "The remaining notes are on the crystal's structure and ground state.", "Without a U, the gap in r²SCAN of a compound with moments on an open d shell can be several times too narrow."]}, "run_times": {"this_property": ["r²SCAN single point, 10 runs (26 atoms, spin-polarised): from 9 s to 20 s (both of those: 48 k-points) on 16 vCPUs (AMD EPYC), summing to 2.5 min.", "UppASD, classical Heisenberg Monte Carlo temperature scan with the model's ground state and spin waves (2 spins and 16 couplings per cell, supercells of some thousands of spins): 16 s on 16 vCPUs (Intel Xeon).", "Together these used 44 vCPU-minutes."]}}